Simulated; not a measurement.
{"formula": "LaPd5Sn2", "space_group": "Immm", "property": "plasma frequency and Fermi velocity", "method": {"name": "r²SCAN", "program": "The DFT code and BoltzTraP2 26.3.1", "known_error": "In our tests on 28 metals, its plasma frequencies missed the measured ones by 13% in the median and were mostly too high, most of all in the magnets Fe and FeSn, at 1.7 and 2.6 times the measured."}, "notes": ["BoltzTraP2 interpolated the bands from 221 irreducible k-points. The sums over the Fermi surface are at 300 K, without spin–orbit coupling. The plasma frequency is Drude's, unscreened. All electrons are taken to have one mean free path λ, which isn't calculated. Correlations that make electrons heavier are left out."], "values": {"plasma_frequency_eV": 4.08, "rms_fermi_velocity_1e5_m_per_s": 4.97, "resistivity_times_mean_free_path_1e-16_ohm_m2": 16.7, "lowest_plasma_frequency_eV": 3.23, "highest_plasma_frequency_eV": 5.04, "resistivity_times_mean_free_path_along_best_axis_1e-16_ohm_m2": 11.3, "resistivity_times_mean_free_path_along_worst_axis_1e-16_ohm_m2": 29.3}, "structure": {"cell": {"a": 4.317, "b": 5.82, "c": 12.571}, "sites": [["La", "2a", 0, 0, 0], ["Pd", "2d", 0.5, 0, 0.5], ["Pd", "8l", 0, 0.2345, 0.3833], ["Sn", "4j", 0.5, 0, 0.2859]], "relaxed_in": "r²SCAN", "starting_structure": "a calculated one from the Alexandria database"}, "ground_state": {"method": "r²SCAN", "program": "dft", "energy_above_hull_meV_per_atom": 79, "magnetic_order": "none"}, "notes_on_the_results": {"notes": ["The plasma frequency is 5.04 eV along a, 3.76 along b and 3.23 along c, with a root mean square of 4.08. On their own k-mesh, these sums have 0.51 states per eV and atom at the Fermi level.", "The resistivity times λ is 11.3 × 10⁻¹⁶ Ω m² along a, 17.3 along b and 29.3 along c, with a harmonic mean of 16.7."]}, "run_times": {"this_property": ["r²SCAN single point with band energies (8 atoms, 320 k-points, bands at 93 k-points): 25 s on 4 vCPUs (AMD EPYC).", "r²SCAN single point with band energies, 2 runs (8 atoms, 320 k-points): 9 s (bands at 221 k-points) and 16 s (bands at 320 k-points) on 16 vCPUs (AMD EPYC).", "BoltzTraP2, band interpolation and Boltzmann transport, 2 runs (8 atoms): 8 s (5 bands, 221 irreducible k-points) and 10 s (4 bands, 93 irreducible k-points) on 4 vCPUs (AMD EPYC).", "Together these used 9.5 vCPU-minutes."]}}